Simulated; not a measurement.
{"formula": "Y6ZnGe2S14", "space_group": "P3", "property": "surface energy and band edges", "of": {"face": "(1 0 -1 1)", "terminations": ["S, with half a plane of S at 0.21 Å and YS at 0.98 Å beneath it as cut", "half a plane of S, with Y at 0.50 Å beneath it as cut"]}, "method": {"name": "r²SCAN on a slab", "program": "dft"}, "notes": ["The cut isn't flat, but goes round some atoms.", "The cut breaks 10.9 Y–S (2.71 to 3.43 Å) and 1.0 Ge–S (2.20 Å) bonds per nm², besides 3.0 Y–S (3.50 Å) contacts, for the two new faces together.", "The slab's two sides differ, so its energy and stress are their means, and any pair of numbers is in the order of the terminations.", "The slab is bare and stoichiometric. A learned potential (PET-OMat) chose its cut.", "The remaining notes are on the crystal's structure and ground state.", "The gap in r²SCAN is typically 20 to 30% too narrow, by our tests."], "caution": "Some of these results are doubtful; see the notes after them.", "values": {"mean_surface_energy_J_per_m2": null, "ionisation_energy_eV": null, "electron_affinity_eV": null}, "structure": {"cell": {"a": 9.746, "c": 5.917}, "sites": [["Y", "3d", 0.1428, 0.3592, 0], ["Y", "3d", 0.3591, 0.2178, 0.5086], ["Zn", "1a", 0, 0, 0.2921], ["Ge", "1b", "1/3", "2/3", 0.4222], ["Ge", "1c", "2/3", "1/3", 0.9335], ["S", "1b", "1/3", "2/3", 0.7943], ["S", "1c", "2/3", "1/3", 0.3043], ["S", "3d", 0.1015, 0.251, 0.5592], ["S", "3d", 0.0963, 0.5727, 0.2647], ["S", "3d", 0.2483, 0.1457, 0.0785], ["S", "3d", 0.5227, 0.0965, 0.7744]], "relaxed_in": "r²SCAN", "starting_structure": "a calculated one from the Materials Project", "slab": {"atoms": 115, "thickness_A": 24.2, "surface_cell": {"a": 9.75, "b": 11.4, "gamma": 64.7}}}, "ground_state": {"method": "r²SCAN", "program": "dft", "energy_above_hull_meV_per_atom": 11, "magnetic_order": "none"}, "notes_on_the_results": {"notes": ["As cut, the slab has an electric field inside, from a polar cut or from charge that passes between its sides, and it wasn't relaxed. Another termination of this face needn't have one. Such a field tilts a slab's levels, and makes its energy depend on its thickness. So its figures are unreliable, and none is given as a value."], "on_the_method": {"known_error": "None applies, since it gives no value."}}, "run_times": {"this_property": ["The learned potential PET-OMat, first guess at the structure, which DFT may not use (23 atoms): 9 s on 4 vCPUs (Intel Xeon).", "The learned potential PET-OMat, screening and relaxations of candidate slabs, 5 runs (at most 128 atoms): from 72 s (1 face) to 6.0 min (13 faces) on 16 vCPUs (AMD EPYC), summing to 13 min.", "r²SCAN single point, 30 runs: from 7 s (46 atoms, 18 k-points) to 14 min (138 atoms, 30 k-points, cell with vacuum) on 16 vCPUs (AMD EPYC), summing to 77 min.", "r²SCAN single point, 5 runs (23 atoms): from 18 s (36 k-points) to 38 s (42 k-points) on 4 vCPUs, summing to 2.2 min.", "r²SCAN relaxation in a fixed cell, 4 runs (cell with vacuum): from 33 s (46 atoms, 6 k-points, 7 steps) to 2.7 min (138 atoms, 4 k-points, 7 steps) on 16 vCPUs (AMD EPYC), summing to 5.5 min.", "r²SCAN single point with band energies, 2 runs (cell with vacuum): 1.9 min (69 atoms, 12 k-points, bands at 22 k-points) and 4.8 min (138 atoms, 6 k-points, bands at 14 k-points) on 16 vCPUs (AMD EPYC).", "r²SCAN single point with band energies, 2 runs (23 atoms, bands at 1 k-point): 12 s (18 k-points) and 13 s (24 k-points) on 4 vCPUs (AMD EPYC).", "HSE06 single point with band energies (23 atoms, 24 k-points, bands at 3 k-points): 77 s on 16 vCPUs (AMD EPYC).", "HSE06 single point, 2 runs (cell with vacuum): 1.7 min (46 atoms, 6 k-points) and 4.0 min (92 atoms, 4 k-points) on 16 vCPUs (AMD EPYC).", "Together these used 30 vCPU-hours.", "These runs were for 9 cuts of its faces together."]}}